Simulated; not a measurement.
{"series": "Light impurities in ZrN, between the sites", "what_changes": "the guest", "about": "These values are gathered from the members' own records, and the series may have further members that aren't given here. A pair of members is compared in the methods that have both. The methods disagree on it if two put it in opposite orders, each by more than any stated margin, and it's otherwise too close to tell if one is within that margin. Signs are counted likewise. A percentage is null where the mean size is within the margin. Agreement between methods doesn't show that they're right.", "quantities": [{"quantity": "the static solution energy from the guest's element, in eV", "methods_and_checks": ["Calculated in VASP, in an ideal crystal, at r²SCAN's structures, which began from learned potentials' searches. The other methods are single points. We found no sound measurement for this sort of guest and host, so these values are unchecked."], "members": [{"member": "H", "note": "The guest's element is taken as H₂ gas.", "r²SCAN": 1.39, "r²SCAN+rVV10": 1.36, "PBEsol": 1.36, "RPBE": 1.55}, {"member": "He", "note": "The guest's element is taken as He gas.", "r²SCAN": 3.99, "r²SCAN+rVV10": 3.97, "PBEsol": 3.96, "RPBE": 4.17}, {"member": "B", "note": "The guest's element is taken as α-rhombohedral B.", "r²SCAN": 3.57, "r²SCAN+rVV10": 3.64, "PBEsol": 3.91, "RPBE": 3.46}, {"member": "C", "note": "The guest's element is taken as diamond, which is not its standard state.", "r²SCAN": 4.03, "r²SCAN+rVV10": 4.09, "PBEsol": 4.32, "RPBE": 3.94}, {"member": "O", "note": "The guest's element is taken as O₂ gas.", "r²SCAN": -0.77, "r²SCAN+rVV10": -0.85, "PBEsol": -0.32, "RPBE": -0.1}, {"member": "F", "note": "The guest's element is taken as F₂ gas.", "r²SCAN": -0.21, "r²SCAN+rVV10": -0.28, "PBEsol": 0.31, "RPBE": 0.52}, {"member": "P", "note": "The guest's element is taken as P₂ gas, which is not its standard state. In its lowest form the guest has taken a host atom's site, and pushed that atom out.", "r²SCAN": 4.76, "r²SCAN+rVV10": 4.64, "PBEsol": 4.73, "RPBE": 4.87}, {"member": "S", "note": "The guest's element is taken as S₂ gas, which is not its standard state. In its lowest form the guest has taken a host atom's site, and pushed that atom out. In the lowest interstitial at least one of the host's atoms has left its own site, which may take a high barrier. The values assume that such an atom stays near, though it may go off altogether and leave the guest with a vacancy. By the quicker settings, the guest in the undisturbed crystal lies about 3.1 eV higher, and would have a higher solution energy, a stronger binding to vacancies and perhaps a lower barrier, by up to that much. Its own record lists a doubt.", "r²SCAN": 4.45, "r²SCAN+rVV10": 4.35, "PBEsol": 4.64, "RPBE": 4.66}, {"member": "Cl", "note": "The guest's element is taken as Cl₂ gas. In its lowest form the guest has taken a host atom's site, and pushed that atom out. Its own record lists a doubt.", "r²SCAN": 6.42, "r²SCAN+rVV10": 6.31, "PBEsol": 6.59, "RPBE": 6.66}, {"member": "Ar", "note": "The guest's element is taken as Ar gas. In its lowest form the guest has taken a host atom's site, and pushed that atom out. Its own record lists a doubt.", "r²SCAN": 12.64, "r²SCAN+rVV10": 12.55, "PBEsol": 12.46, "RPBE": 12.66}, {"member": "Br", "note": "The guest's element is taken as Br₂ gas, which is not its standard state. In its lowest form the guest has taken a host atom's site, and pushed that atom out. Its own record lists a doubt.", "r²SCAN": 8.91, "r²SCAN+rVV10": 8.79, "PBEsol": 8.93, "RPBE": 9.01}, {"member": "I", "note": "The guest's element is taken as I₂ gas, which is not its standard state. In its lowest form the guest has taken a host atom's site, and pushed that atom out. In the lowest interstitial at least one of the host's atoms has left its own site, which may take a high barrier. The values assume that such an atom stays near, though it may go off altogether and leave the guest with a vacancy. By the quicker settings, the guest in the undisturbed crystal lies about 3.7 eV higher, and would have a higher solution energy, a stronger binding to vacancies and perhaps a lower barrier, by up to that much. Its own record lists a doubt.", "r²SCAN": 12.76, "r²SCAN+rVV10": 12.64, "PBEsol": 12.61, "RPBE": 12.48}], "agreement": {"margin": 0.03, "all methods": {"on_each_member's_sign": {"agree": 11, "disagree": 1}, "on_each_pair's_order": {"agree": 64, "disagree": 2}}, "r²SCAN+rVV10 against r²SCAN": {"on_each_member's_sign": {"agree": 12, "disagree": 0}, "on_each_pair's_order": {"agree": 66, "disagree": 0}, "mean_difference": -0.0608, "mean_absolute_difference_as_percent_of_the_mean_size": 1.5, "mean_absolute_difference_in_changes_between_members_as_percent_of_their_mean_size": 1.5}, "PBEsol against r²SCAN": {"on_each_member's_sign": {"agree": 11, "disagree": 1}, "on_each_pair's_order": {"agree": 66, "disagree": 0}, "mean_difference": 0.13, "mean_absolute_difference_as_percent_of_the_mean_size": 3.8, "mean_absolute_difference_in_changes_between_members_as_percent_of_their_mean_size": 5.4}, "RPBE against r²SCAN": {"on_each_member's_sign": {"agree": 11, "disagree": 1}, "on_each_pair's_order": {"agree": 64, "disagree": 2}, "mean_difference": 0.162, "mean_absolute_difference_as_percent_of_the_mean_size": 4.5, "mean_absolute_difference_in_changes_between_members_as_percent_of_their_mean_size": 6.5}}}, {"quantity": "the static migration barrier in the easiest direction, in eV", "methods_and_checks": [{"for": ["H"], "about": "Calculated in VASP, in an ideal crystal, at r²SCAN's structures, which began from learned potentials' searches. The other methods are single points. A check against measurements of hydrogen in compounds had too few cases for a verdict."}, {"for": ["He", "F", "P", "S", "Cl", "Ar", "Br", "I"], "about": "Calculated in VASP, in an ideal crystal, at r²SCAN's structures, which began from learned potentials' searches. The other methods are single points. We found no sound measurement for this sort of guest and host, so these values are unchecked."}, {"for": ["B", "C", "O"], "about": "Calculated in VASP, in an ideal crystal, at r²SCAN's structures, which began from learned potentials' searches. The other methods are single points. A check against measurements of B, C, N or O in compounds had too few cases for a verdict."}], "members": [{"member": "H", "r²SCAN": 1.34, "r²SCAN+rVV10": 1.35, "PBEsol": 1.12, "RPBE": 1.13}, {"member": "He", "note": "With vacancies in equilibrium, r²SCAN has at most about 10^-6 of the guests as interstitials at 400 °C.", "r²SCAN": 1.06, "r²SCAN+rVV10": 1.09, "PBEsol": 1.07, "RPBE": 0.94}, {"member": "B", "note": "With vacancies in equilibrium, r²SCAN has at most about 10^-9 of the guests as interstitials at 400 °C.", "r²SCAN": 2.62, "r²SCAN+rVV10": 2.63, "PBEsol": 2.36, "RPBE": 2.4}, {"member": "C", "note": "With vacancies in equilibrium, r²SCAN has at most about 10^-18 of the guests as interstitials at 400 °C.", "r²SCAN": 2.16, "r²SCAN+rVV10": 2.18, "PBEsol": 2.15, "RPBE": 2.04}, {"member": "O", "note": "With vacancies in equilibrium, r²SCAN has at most about 10^-6 of the guests as interstitials at 400 °C.", "r²SCAN": 2.38, "r²SCAN+rVV10": 2.42, "PBEsol": 2.44, "RPBE": 2.16}, {"member": "F", "r²SCAN": 1.78, "r²SCAN+rVV10": 1.84, "PBEsol": 1.88, "RPBE": 1.54}, {"member": "P", "note": "In its lowest form the guest has taken a host atom's site, and pushed that atom out. With vacancies in equilibrium, r²SCAN has at most about 10^-17 of the guests as interstitials at 400 °C. Its own record lists a doubt.", "r²SCAN": 2.91, "r²SCAN+rVV10": 2.93, "PBEsol": 2.77, "RPBE": 2.66}, {"member": "S", "note": "In its lowest form the guest has taken a host atom's site, and pushed that atom out. In the lowest interstitial at least one of the host's atoms has left its own site, which may take a high barrier. The values assume that such an atom stays near, though it may go off altogether and leave the guest with a vacancy. By the quicker settings, the guest in the undisturbed crystal lies about 3.1 eV higher, and would have a higher solution energy, a stronger binding to vacancies and perhaps a lower barrier, by up to that much. With vacancies in equilibrium, r²SCAN has at most about 10^-17 of the guests as interstitials at 400 °C. Its own record lists a doubt.", "r²SCAN": 3.41, "r²SCAN+rVV10": 3.45, "PBEsol": 3.3, "RPBE": 3.05}, {"member": "Cl", "note": "In its lowest form the guest has taken a host atom's site, and pushed that atom out. With vacancies in equilibrium, r²SCAN has at most about 10^-15 of the guests as interstitials at 400 °C. Its own record lists a doubt.", "r²SCAN": 2.2, "r²SCAN+rVV10": 2.24, "PBEsol": 2.17, "RPBE": 1.95}, {"member": "Ar", "note": "In its lowest form the guest has taken a host atom's site, and pushed that atom out. With vacancies in equilibrium, r²SCAN has at most about 10^-6 of the guests as interstitials at 400 °C. Its own record lists a doubt.", "r²SCAN": 1.72, "r²SCAN+rVV10": 1.7, "PBEsol": 1.34, "RPBE": 1.48}, {"member": "Br", "note": "In its lowest form the guest has taken a host atom's site, and pushed that atom out. With vacancies in equilibrium, r²SCAN has at most about 10^-18 of the guests as interstitials at 400 °C. Its own record lists a doubt.", "r²SCAN": 2.8, "r²SCAN+rVV10": 2.86, "PBEsol": 2.77, "RPBE": 2.46}, {"member": "I", "note": "In its lowest form the guest has taken a host atom's site, and pushed that atom out. In the lowest interstitial at least one of the host's atoms has left its own site, which may take a high barrier. The values assume that such an atom stays near, though it may go off altogether and leave the guest with a vacancy. By the quicker settings, the guest in the undisturbed crystal lies about 3.7 eV higher, and would have a higher solution energy, a stronger binding to vacancies and perhaps a lower barrier, by up to that much. With vacancies in equilibrium, r²SCAN has at most about 10^-27 of the guests as interstitials at 400 °C. Its own record lists a doubt.", "r²SCAN": 3.53, "r²SCAN+rVV10": 3.58, "PBEsol": 3.51, "RPBE": 3.24}], "agreement": {"margin": 0.03, "all methods": {"on_each_member's_sign": {"agree": 12, "disagree": 0}, "on_each_pair's_order": {"agree": 63, "disagree": 2, "too_close_to_tell": 1}}, "r²SCAN+rVV10 against r²SCAN": {"on_each_member's_sign": {"agree": 12, "disagree": 0}, "on_each_pair's_order": {"agree": 66, "disagree": 0}, "mean_difference": 0.03, "mean_absolute_difference_as_percent_of_the_mean_size": 1.4, "mean_absolute_difference_in_changes_between_members_as_percent_of_their_mean_size": 2.9}, "PBEsol against r²SCAN": {"on_each_member's_sign": {"agree": 12, "disagree": 0}, "on_each_pair's_order": {"agree": 63, "disagree": 1, "too_close_to_tell": 2}, "mean_difference": -0.0858, "mean_absolute_difference_as_percent_of_the_mean_size": 4.9, "mean_absolute_difference_in_changes_between_members_as_percent_of_their_mean_size": 17.6}, "RPBE against r²SCAN": {"on_each_member's_sign": {"agree": 12, "disagree": 0}, "on_each_pair's_order": {"agree": 65, "disagree": 1}, "mean_difference": -0.238, "mean_absolute_difference_as_percent_of_the_mean_size": 10.2, "mean_absolute_difference_in_changes_between_members_as_percent_of_their_mean_size": 8.9}}}, {"quantity": "log₁₀ of a lone interstitial's diffusivity in m²/s, in the fastest direction at 400 °C, by transition-state theory with the guest's own vibrations", "methods_and_checks": [{"for": ["H"], "about": "Calculated in VASP, in an ideal crystal, at r²SCAN's structures, which began from learned potentials' searches. The other methods are single points. A check against measurements of hydrogen in compounds had too few cases for a verdict."}, {"for": ["He", "F", "P", "S", "Cl", "Ar", "Br", "I"], "about": "Calculated in VASP, in an ideal crystal, at r²SCAN's structures, which began from learned potentials' searches. The other methods are single points. We found no sound measurement for this sort of guest and host, so these values are unchecked."}, {"for": ["B", "C", "O"], "about": "Calculated in VASP, in an ideal crystal, at r²SCAN's structures, which began from learned potentials' searches. The other methods are single points. A check against measurements of B, C, N or O in compounds had too few cases for a verdict."}], "members": [{"member": "H", "r²SCAN": -15.7, "r²SCAN+rVV10": -15.8, "PBEsol": -14.4, "RPBE": -14.4}, {"member": "He", "note": "With vacancies in equilibrium, r²SCAN has at most about 10^-6 of the guests as interstitials at 400 °C.", "r²SCAN": -14.2, "r²SCAN+rVV10": -14.4, "PBEsol": -14.2, "RPBE": -13.3}, {"member": "B", "note": "With vacancies in equilibrium, r²SCAN has at most about 10^-9 of the guests as interstitials at 400 °C.", "r²SCAN": -26.2, "r²SCAN+rVV10": -26.2, "PBEsol": -23.9, "RPBE": -24.4}, {"member": "C", "note": "With vacancies in equilibrium, r²SCAN has at most about 10^-18 of the guests as interstitials at 400 °C.", "r²SCAN": -23.0, "r²SCAN+rVV10": -23.1, "PBEsol": -23.0, "RPBE": -22.1}, {"member": "O", "note": "With vacancies in equilibrium, r²SCAN has at most about 10^-6 of the guests as interstitials at 400 °C.", "r²SCAN": -23.4, "r²SCAN+rVV10": -23.8, "PBEsol": -23.9, "RPBE": -21.8}, {"member": "F", "r²SCAN": -19.5, "r²SCAN+rVV10": -19.9, "PBEsol": -20.2, "RPBE": -17.7}, {"member": "P", "note": "In its lowest form the guest has taken a host atom's site, and pushed that atom out. With vacancies in equilibrium, r²SCAN has at most about 10^-17 of the guests as interstitials at 400 °C. Its own record lists a doubt.", "r²SCAN": -28.2, "r²SCAN+rVV10": -28.4, "PBEsol": -27.1, "RPBE": -26.3}, {"member": "S", "note": "In its lowest form the guest has taken a host atom's site, and pushed that atom out. In the lowest interstitial at least one of the host's atoms has left its own site, which may take a high barrier. The values assume that such an atom stays near, though it may go off altogether and leave the guest with a vacancy. By the quicker settings, the guest in the undisturbed crystal lies about 3.1 eV higher, and would have a higher solution energy, a stronger binding to vacancies and perhaps a lower barrier, by up to that much. With vacancies in equilibrium, r²SCAN has at most about 10^-17 of the guests as interstitials at 400 °C. Its own record lists a doubt.", "r²SCAN": -33.0, "r²SCAN+rVV10": -33.3, "PBEsol": -32.1, "RPBE": -30.3}, {"member": "Cl", "note": "In its lowest form the guest has taken a host atom's site, and pushed that atom out. With vacancies in equilibrium, r²SCAN has at most about 10^-15 of the guests as interstitials at 400 °C. Its own record lists a doubt.", "r²SCAN": -23.6, "r²SCAN+rVV10": -24.0, "PBEsol": -23.4, "RPBE": -21.7}, {"member": "Ar", "note": "In its lowest form the guest has taken a host atom's site, and pushed that atom out. With vacancies in equilibrium, r²SCAN has at most about 10^-6 of the guests as interstitials at 400 °C. Its own record lists a doubt.", "r²SCAN": -19.9, "r²SCAN+rVV10": -19.8, "PBEsol": -17.1, "RPBE": -18.2}, {"member": "Br", "note": "In its lowest form the guest has taken a host atom's site, and pushed that atom out. With vacancies in equilibrium, r²SCAN has at most about 10^-18 of the guests as interstitials at 400 °C. Its own record lists a doubt.", "r²SCAN": -28.1, "r²SCAN+rVV10": -28.6, "PBEsol": -27.9, "RPBE": -25.6}, {"member": "I", "note": "In its lowest form the guest has taken a host atom's site, and pushed that atom out. In the lowest interstitial at least one of the host's atoms has left its own site, which may take a high barrier. The values assume that such an atom stays near, though it may go off altogether and leave the guest with a vacancy. By the quicker settings, the guest in the undisturbed crystal lies about 3.7 eV higher, and would have a higher solution energy, a stronger binding to vacancies and perhaps a lower barrier, by up to that much. With vacancies in equilibrium, r²SCAN has at most about 10^-27 of the guests as interstitials at 400 °C. Its own record lists a doubt.", "r²SCAN": -33.6, "r²SCAN+rVV10": -33.9, "PBEsol": -33.4, "RPBE": -31.4}], "agreement": {"margin": 0.3, "all methods": {"on_each_member's_sign": {"agree": 12, "disagree": 0}, "on_each_pair's_order": {"agree": 59, "disagree": 3, "too_close_to_tell": 4}}, "r²SCAN+rVV10 against r²SCAN": {"on_each_member's_sign": {"agree": 12, "disagree": 0}, "on_each_pair's_order": {"agree": 63, "disagree": 0, "too_close_to_tell": 3}, "mean_difference": -0.233, "mean_absolute_difference_as_percent_of_the_mean_size": 1.0, "mean_absolute_difference_in_changes_between_members_as_percent_of_their_mean_size": 3.0}, "PBEsol against r²SCAN": {"on_each_member's_sign": {"agree": 12, "disagree": 0}, "on_each_pair's_order": {"agree": 61, "disagree": 1, "too_close_to_tell": 4}, "mean_difference": 0.65, "mean_absolute_difference_as_percent_of_the_mean_size": 3.5, "mean_absolute_difference_in_changes_between_members_as_percent_of_their_mean_size": 16.7}, "RPBE against r²SCAN": {"on_each_member's_sign": {"agree": 12, "disagree": 0}, "on_each_pair's_order": {"agree": 62, "disagree": 1, "too_close_to_tell": 3}, "mean_difference": 1.77, "mean_absolute_difference_as_percent_of_the_mean_size": 7.4, "mean_absolute_difference_in_changes_between_members_as_percent_of_their_mean_size": 8.9}}}]}